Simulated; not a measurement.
{"film": "amorphous In–Ga–Zn oxide (In:Ga:Zn = 2:1:3)", "defect": "one H in an oxygen vacancy", "series": "Single H atoms in oxygen vacancies in amorphous In–Ga–Zn oxide (In:Ga:Zn = 2:1:3), from site to site", "method": "Plane-wave PAW DFT in our DFT code, at the one k-point (¼, ¼, ¼) and at the film's own fixed lattice. r²SCAN found the structures, with the middle of a smooth cutoff at 330 eV in the searches and then at 540 eV. HSE06, DD-PBE0 and HISS are single points at those structures, at 510 eV. DD-PBE0 has 1/ε∞ = 0.26 of exact exchange, by the film's calculated ε∞, and HISS is a double range-separated hybrid. An even number of electrons was relaxed without spin, and then tested for a lower magnetic state in r²SCAN, but in the hybrids only at saddles with a narrow gap. \"HSE06, relaxed\" is no single point, but has each structure converged again in HSE06. At each charge DFT relaxed starting structures about the site, and for a full shell that stayed there a learned potential proposed more. The lowest form at the site was taken, which needn't be the lowest in the cell. Where hops were searched, it then settled, step by step, into any lower minimum that it reaches with its electrons kept, either over less than 0.2 eV or, if that minimum is no hop away, by a way no higher than its lowest hop. Values are for the settled form unless they say otherwise. Only forms with the H on metal were searched, and a hydroxyl beside trapped electrons may lie lower. Further electrons count as the defect's if a metal within 4.2 Å of the H has a good share of them, so their trap may be a new bond beside it. Some starts at −1 moved metals or an O by 1 to 3 Å to make room for one, and how fast such a form arises is unknown. The learned potential followed up only the first round of those starts, and only where that gave a new or lower form. A formation energy has the Fermi level at the conduction edge, counts O from ½O₂ and H from ½H₂ at rest, and has Kumagai and Oba's correction for a charge's images. A level (q/q′) is the Fermi level at which those charges tie. Levels are counted from the same method's conduction edge in the perfect cell, with its atoms at rest, so a negative one is in the gap and a positive one in the band. That edge is at Γ, from a 2×2×2 mesh. Electrons that spread over more than a quarter of the atoms are the band's, and give no value. Atoms' shares and charges, lengths and harmonic wavenumbers are r²SCAN's. A free energy adds the ideal gas and three modes for each atom that comes or goes, and no other change in the film's vibrations or edges. To see whether the glass itself had relaxed, each full shell's form was undone, with any missing O put back in the best of up to 25 holes. A form one hop away wasn't, and may include such a gain. It's the end of one of the lowest few hops, and others may end lower. In, Ga and Zn count as bonded to O within 2.65, 2.35 and 2.5 Å, and to H within 2.45, 2.2 and 2.25. A bond to O is broken or made if it passes that by 0.15 Å on both sides. Coordinates are in Å from the O, the vacant site, the H or the middle of two H.", "film's_making": "The film is modelled by 7 cubic, periodic and stoichiometric cells of 162 atoms, with no surface and no hydrogen of their own. A learned potential cooled each from a melt, at 10 K/ps from 1,900 to 700 K, at no pressure. 3 more of this film's cells were dropped for beginning to crystallise. r²SCAN relaxed the cells to zero pressure, though a cube keeps a shear stress of about 1 GPa, and aged them: it put a vacancy (neutral, and +2) or a proton at each O, or a hydride beside each metal atom, relaxed, undid that and relaxed again, and kept any form that was over 0.04 eV lower with no O–O or metal–metal bond. A wider search can still find lower ones. A sputtered or ALD film isn't made so, and its structure may differ.", "known_errors": "At 34 sites r²SCAN's search was repeated with twice the effort and another seed. Of their 60 forms, 49 kept their energy within 0.05 eV. Seven came out lower, by up to 0.4 eV (about 30% of r²SCAN's gap), and four higher, by up to 0.75. Forms in five compositions were relaxed again in cells eight times as large, in r²SCAN at the lower cutoff and with no new search. Some bare vacancies then gave their electrons to the band, and fell by 0.4 to 1.5 eV (30% of r²SCAN's gap or more), so the small cell can hold forms that a film wouldn't. They were all three neutral ones whose filled level lay within 0.3 eV of the conduction edge, three of 13 from there to 0.7, and seven of nine at +1 within 0.6, but none of 13 deeper forms. With electrons kept at the defect, 39 levels moved by 0.05 eV (root mean square; 4% of that gap), and 81 formation energies by 0.06, but 20 others, in which more than five atoms move over 0.5 Å, by 0.18 (15%). At the same structures, 16 r²SCAN levels differed in VASP by 0.04 eV, and 40 formation energies by 0.07 (root mean squares; 3 and 5% of the gap). From each method's conduction edge, 29 levels lay on average 0.57 eV higher in r²SCAN than in the RPA with G₀W₀'s edge, and 0.40 higher in HSE06 (19 and 14% of G₀W₀'s gap). DD-PBE0's and HISS's differed from the RPA's by 2 and 5% of it (root mean squares), though their gaps are 17% wider. Those tests were made before starts that rearrange the film were added at −1. With about twice the starts, that form's energy then stayed within 0.05 eV at 11 of 16 sites, fell at two, by up to 0.7 eV (about half of r²SCAN's gap), and rose at three, by up to 0.5. In cells eight times as large, 20 forms with two electrons trapped beside one H were relaxed again too. Five of the nine whose filled level lay over r²SCAN's conduction edge or within 0.3 eV of it gave them to the band, but none of 11 deeper ones. With their electrons kept, their levels moved by 0.05 eV (root mean square; 3% of r²SCAN's gap). ", "lab_check": "We found no measured thermodynamic level or formation energy of this defect in an amorphous film, so those and their trends with composition are unchecked. In crystalline ZnO, r²SCAN makes H on an O site a shallow donor, as is observed. Five of hydrogen's harmonic wavenumbers in crystalline ZnO and In₂O₃ were 5.3% from measured ones in r²SCAN (root mean square, with the stretches' anharmonicity taken out), which just misses our bar of 5%. This defect's two were 8% low and 5% high. HSE06's gap of amorphous InGaZnO₄ is 21% under measured ones, and DD-PBE0's and HISS's are 8 to 9% over.", "cell": {"atoms": "In24 Ga12 Zn36 O90", "side_Å": 12.63, "film's_density_g/cm³": 6.06}, "site": "cell 4, site 84 (InGaZn2), an O that was chosen at random, apart from its cell's others", "that_O_in_the_perfect_film": {"its_metals_(and_how_many_O_each_has)": "Zn at 1.94 Å (5 O), Zn at 1.95 Å (5 O), Ga at 1.99 Å (5 O), In at 2.17 Å (6 O)", "Bader_charge_e": -1.3, "electron's_potential_energy_over_the_mean_at_O_eV": 0.26, "atoms_within_3.5_Å_xyz": "O 0.00 0.00 0.00; Zn 1.66 0.55 -0.83; Zn -0.10 0.37 1.91; Ga -1.24 1.08 -1.11; In -0.52 -1.89 -0.95; O -2.13 -0.56 -1.36; O 0.28 2.16 -1.43; O 0.86 -1.26 -2.42; O 0.05 2.42 1.70; O -2.20 0.38 1.95; O -0.19 -1.68 2.52; O 2.61 1.89 0.27; O 3.08 -1.13 -0.16; Zn -2.44 -1.59 1.66; O -1.68 -2.88 0.51; O -2.75 1.94 -0.25; Zn 1.09 3.22 0.25"}, "cell's_gap_eV": {"r²SCAN": 1.13, "HSE06": 2.23, "DD-PBE0": 3.02, "HISS": 3.15, "HSE06, relaxed": 2.29}, "calculated_static_permittivity_in_the_correction": 14.4, "charges": [{"charge": "+1", "starting_structures": "28", "hydrogen_is": "H on metal", "hydrogen": [{"nearest_O_Å": 2.719, "its_metals": "Zn at 1.74 Å (5 O), Zn at 1.76 Å (4 O), In at 2.27 Å (5 O)", "Bader_charge_e": -0.49}], "from_the_chosen_site_Å": 0.45, "film's_change": {"furthest_move": "Zn by 0.39 Å", "bonds_broken": "1 Zn–O", "bonds_made": "1 Zn–O"}, "atoms_within_3.5_Å_xyz": "H 0.00 0.00 0.00; Zn 1.26 0.66 -1.01; Zn -0.40 0.54 1.62; In -0.87 -1.73 -1.17; O -0.49 -1.45 2.25; O -2.31 -0.21 -1.47; O -0.08 2.23 -1.64; O 0.50 -0.98 -2.55; Ga -1.76 1.54 -1.51; O 2.73 -0.93 -0.39; O -0.29 2.56 1.46; O 2.21 2.06 0.02; O -2.50 0.60 1.66; O 1.30 0.42 2.97; O 0.49 -3.23 -0.36; O -2.03 -2.68 0.29; Zn -2.82 -1.38 1.42; Zn 2.20 -2.64 0.40; Zn 2.71 1.29 1.77", "H's_wavenumbers_cm⁻¹": [1373, 981, 655], "formation_energy_eV": {"r²SCAN": 2.67, "HSE06": 2.66, "DD-PBE0": 3.01, "HISS": 3.27, "HSE06, relaxed": 2.71}, "of_which_the_images'_correction_in_r²SCAN_eV": 0.12, "to_add_for_a_free_energy_eV": {"for its O, against 0.2 bar of O₂": {"100 °C": -0.4}, "for its H, against 0.05 bar of H₂": {"100 °C": 0.3}, "note": "Those two gases can't be in equilibrium together. In H₂, water sets a far lower potential for O, which wasn't calculated."}}, {"charge": "0", "starting_structures": "7, of which 4 gave electrons to the conduction band", "hydrogen_is": "H on metal", "hydrogen": [{"nearest_O_Å": 2.7, "its_metals": "Zn at 1.72 Å (3 O), Zn at 1.74 Å (4 O), In at 2.43 Å (5 O)", "Bader_charge_e": -0.48}], "trapped_electrons": {"of_the_highest_filled_level": "Zn with 3 O has 20% (and gains 0.31 e), Zn with 3 O has 18% (and gains 0.25 e), Zn with 3 O has 6% (and gains 0.17 e), Zn with 3 O has 4% (and gains 0.08 e)", "closest_of_those_metals": "Zn–Zn at 2.84 Å, against 2.71 in the perfect film"}, "from_the_chosen_site_Å": 0.57, "film's_change": {"furthest_move": "O by 3.07 Å", "move_over_0.5_Å": "2 O, 1 Ga and 3 Zn", "bonds_broken": "1 In–O, 2 Ga–O and 6 Zn–O", "bonds_made": "2 In–O, 2 Ga–O and 2 Zn–O"}, "trapped_electrons'_Kohn–Sham_level_eV": {"r²SCAN": -0.04, "HSE06": -0.55, "DD-PBE0": -1.27, "HISS": -1.05, "HSE06, relaxed": -0.59}, "formation_energy_eV": {"r²SCAN": 5.88, "HSE06": 5.72, "DD-PBE0": 5.74, "HISS": 5.96, "HSE06, relaxed": 5.74}}, {"charge": "−1", "starting_structures": "97, of which 78 gave electrons to the conduction band, 4 trapped their charge elsewhere in the film and 1 went to another place or bonding", "hydrogen_is": "H on metal", "hydrogen": [{"nearest_O_Å": 2.733, "its_metals": "Zn at 1.75 Å (4 O), Zn at 1.75 Å (2 O), In at 2.39 Å (5 O)", "Bader_charge_e": -0.49}], "trapped_electrons": {"of_the_highest_filled_level": "Zn with 3 O has 14% (and gains 0.44 e), Zn with 3 O has 12% (and gains 0.33 e), Zn with 2 O has 12% (and gains 0.50 e)", "closest_of_those_metals": "Zn–Zn at 2.42 Å, against 2.71 in the perfect film"}, "from_the_chosen_site_Å": 0.54, "film's_change": {"furthest_move": "O by 3.08 Å", "move_over_0.5_Å": "2 O, 1 Ga and 2 Zn", "bonds_broken": "2 Ga–O and 6 Zn–O", "bonds_made": "2 In–O, 2 Ga–O and 2 Zn–O"}, "atoms_within_3.5_Å_xyz": "H 0.00 0.00 0.00; Zn -0.52 0.53 1.59; Zn 1.15 1.04 -0.81; In -0.99 -1.85 -1.14; O -0.28 2.07 -1.76; Ga -1.94 1.46 -1.44; O -2.41 -0.32 -1.44; O 0.32 -1.14 -2.58; O 2.65 -1.07 -0.19; O -0.34 2.57 1.42; O -0.71 -1.77 2.27; O 1.01 0.23 2.89; O -2.54 0.40 1.69; Zn 2.16 -1.08 -2.07; O 0.40 -3.31 -0.40; Zn 2.59 0.95 1.97", "H's_wavenumbers_cm⁻¹": [1273, 1001, 678], "trapped_electrons'_Kohn–Sham_level_eV": {"r²SCAN": -0.46, "HSE06": -1.11, "DD-PBE0": -1.84, "HISS": -1.66, "HSE06, relaxed": -1.07}, "formation_energy_eV": {"r²SCAN": 5.99, "HSE06": 5.64, "DD-PBE0": 5.32, "HISS": 5.6, "HSE06, relaxed": 5.62}, "of_which_the_images'_correction_in_r²SCAN_eV": 0.03, "to_add_for_a_free_energy_eV": {"for its O, against 0.2 bar of O₂": {"100 °C": -0.4}, "for its H, against 0.05 bar of H₂": {"100 °C": 0.3}, "note": "Those two gases can't be in equilibrium together. In H₂, water sets a far lower potential for O, which wasn't calculated."}}], "level_(+1/−1)_from_the_conduction_edge_eV": {"r²SCAN": 1.66, "HSE06": 1.49, "DD-PBE0": 1.15, "HISS": 1.17, "HSE06, relaxed": 1.45}, "stable_charge_at_the_conduction_edge,_before_any_hop": {"r²SCAN": "+1", "HSE06": "+1", "DD-PBE0": "+1", "HISS": "+1", "HSE06, relaxed": "+1"}, "those_methods_agree_on_it": true, "formation_energy_of_this_site's_vacancy_with_no_H,_before_any_settling_elsewhere,_by_charge_eV": {"+2": {"r²SCAN": 2.73, "HSE06": 2.87, "DD-PBE0": 3.58, "HISS": 3.94, "HSE06, relaxed": 2.95}, "0": {"r²SCAN": 3.78, "HSE06": 3.6, "DD-PBE0": 3.63, "HISS": 3.99, "HSE06, relaxed": 3.59}}, "energy_of_filling_it_from_H₂,_for_each_H,_with_electrons_at_the_conduction_edge_eV": {"from charge 0 to +1": {"r²SCAN": -1.11, "HSE06": -0.93, "DD-PBE0": -0.61, "HISS": -0.73, "HSE06, relaxed": -0.88}, "from charge +2 to +1": {"r²SCAN": -0.05, "HSE06": -0.21, "DD-PBE0": -0.56, "HISS": -0.67, "HSE06, relaxed": -0.24}}, "notes": ["At charge 0, in r²SCAN, HSE06 and relaxed HSE06, the highest filled level lies over the conduction edge or within 0.6 eV of it, so in a larger cell the band may take its electrons.", "At charge −1, a start whose charge was trapped further off, and so doesn't count as this defect's, lay 0.3 eV lower in the search.", "At charge −1, the film doesn't go back once the defect is undone, but in r²SCAN stays 1.80 eV over where it began."], "note_on_the_runs": "A run of rough relaxations has up to four, with the time of all and the steps of the longest.", "run_times": ["rough r²SCAN relaxations of a search, in our DFT code, 56 runs (162 atoms): 65 to 1,877 s each on 4 vCPUs (AMD EPYC, AMD EPYC 9755, Intel Xeon).", "relaxations with a learned potential, and not DFT (162 atoms): 4 s on one shared H100.", "r²SCAN relaxation and single point, in our DFT code, 5 runs (162 atoms): 256 to 372 s each on 8 vCPUs (AMD EPYC 9755, Intel Xeon).", "single points in HSE06, DD-PBE0, HISS, with the search for lower states, in our DFT code (162 atoms): 833 s on 16 vCPUs (Intel Xeon).", "HSE06 relaxation and single point, in our DFT code (162 atoms): 1,444 s on 16 vCPUs (Intel Xeon).", "r²SCAN force constants by finite differences, in our DFT code, 3 runs (162 atoms): 338 to 367 s each on 8 vCPUs (AMD EPYC 9755, Intel Xeon).", "single points in HSE06, DD-PBE0, HISS, with the search for lower states, in our DFT code, 2 runs (162 atoms): 40 to 94 s each on one H100.", "HSE06 relaxation and single point, in our DFT code, 2 runs (162 atoms): 24 to 73 s each on one H100.", "the molecule O₂ in each method, in our DFT code (2 atoms): 46 s on one H200.", "the molecule H₂ in each method, in our DFT code (2 atoms): 46 s on one H200.", "rough r²SCAN relaxations of a search, in our DFT code (162 atoms): 7 s on one H200.", "r²SCAN relaxation and single point, in our DFT code (162 atoms): 18 s on one H200.", "single points in HSE06, DD-PBE0, HISS, with the search for lower states, in our DFT code (162 atoms): 35 s on one H200.", "HSE06 relaxation and single point, in our DFT code (162 atoms): 26 s on one H200.", "single points in r²SCAN, HSE06, DD-PBE0, HISS, with the search for lower states, in our DFT code (162 atoms): 97 s on one H200.", "single points in HSE06, with the search for lower states, in our DFT code (162 atoms): 31 s on one H200."]}